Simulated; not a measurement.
{"formula": "CsSrF3", "space_group": "Pm-3m", "property": "effective masses", "method": {"name": "r²SCAN without spin–orbit coupling or phonons, as the bare bands' conductivity masses, averaged over each edge's carriers at 300 K", "program": "The DFT code and BoltzTraP2 26.3.1", "known_error": "In our tests against HSE06 with spin–orbit coupling, r²SCAN's mean masses were 8% off for the electrons of 12 semiconductors and 13% off for the holes of nine, which were mostly too light."}, "notes": ["The distance to the next band is the least at one k-point, among the states within 0.1 eV of the edge.", "The remaining notes are on the crystal's structure and ground state.", "The gap of a halide in r²SCAN is typically 25 to 35% too narrow, by our tests."], "structure": {"cell": {"a": 4.763}, "sites": [["Cs", "1a", 0, 0, 0], ["Sr", "1b", 0.5, 0.5, 0.5], ["F", "3c", 0, 0.5, 0.5]], "relaxed_in": "r²SCAN", "starting_structure": "a calculated one from the Materials Project"}, "values": {"electron_mass_mₑ": 0.48, "electron_density_of_states_mass_mₑ": 0.47, "effective_density_of_conduction_states_at_300_K_per_cm3": 8.1e+18, "conduction_bottom_at": "Γ", "distance_to_the_next_conduction_band_eV": 1.16, "hole_mass_mₑ": 2.2, "hole_density_of_states_mass_mₑ": 27, "effective_density_of_valence_states_at_300_K_per_cm3": 3.5e+21, "valence_top_at": "Γ", "distance_to_the_next_valence_band_eV": 0.0}, "ground_state": {"method": "r²SCAN", "program": "dft", "energy_above_hull_meV_per_atom": 18, "magnetic_order": "none"}, "notes_on_the_results": {"notes": ["Three bands meet at the valence top."]}, "run_times": {"this_property": ["r²SCAN single point with band energies, 7 runs (5 atoms, 5×5×5 k-mesh): from 5 s (bands at 1 k-point) to 18 s (bands at 320 k-points) on 4 vCPUs (AMD EPYC), summing to 69 s.", "BoltzTraP2, band interpolation and Boltzmann transport (5 atoms, 10 bands, 661 irreducible k-points): 28 s on 4 vCPUs (AMD EPYC).", "Together these used 6.5 vCPU-minutes."]}}